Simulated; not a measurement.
{"formula": "Hf3Ga5", "space_group": "Cmcm", "property": "Bader charges", "method": {"name": "r²SCAN, with Bader's analysis of the density", "program": "our DFT code", "known_error": "In our tests on over 100 crystals, our DFT code's and VASP's mean charges of an element differed by 0.01 e in the median, and by about 0.3 e at most, in perchlorates, where our DFT code's match a calculation with all the electrons."}, "notes": ["Sites are numbered by element in the order of the structure's list, and are given only where an element's atoms differ by 0.05 e or more.", "A Bader charge is not an oxidation state: in a salt it's usually smaller, and in an alloy it also counts how the atoms share the space.", "Our own script averages the atoms' charges, and gives any maximum of the density on a bond between two like atoms of a non-metal or metalloid to those atoms.", "Electrons between the atoms, as in an electride, count as an atom's unless the density has a maximum there.", "The values leave out spin–orbit coupling."], "structure": {"cell": {"a": 8.742, "b": 7.011, "c": 8.984}, "sites": [["Hf", "4c", 0, 0.1392, 0.25], ["Hf", "8e", 0.2955, 0, 0], ["Ga", "4c", 0, 0.5208, 0.25], ["Ga", "8f", 0, 0.182, 0.5504], ["Ga", "8g", 0.2092, 0.79, 0.25]], "relaxed_in": "r²SCAN", "starting_structure": "a calculated one, made by putting other elements into a structure from the Materials Project or the Crystallography Open Database and relaxing it with the learned potential PET-OMat"}, "values": {"mean_charges_e": {"Hf": 1.37, "Ga": -0.82}, "charges_of_unlike_sites_e": {"Hf1": 1.32, "Hf2": 1.39, "Ga1": -0.75, "Ga2": -0.82, "Ga3": -0.85}, "mean_basin_volumes_Å3": {"Hf": 15.3, "Ga": 18.3}}, "ground_state": {"method": "r²SCAN", "program": "our DFT code", "energy_above_hull_meV_per_atom": 16, "magnetic_order": "none"}, "run_times": {"this_property": ["Our DFT code, r²SCAN single point with Bader charges (16 atoms, 360 k-points): 38 s on 16 vCPUs (Intel Xeon)."]}}